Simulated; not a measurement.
{"formula": "GaSb3Se6", "space_group": "Cmc2_1", "property": "Mössbauer parameters", "of": {"nucleus": "121Sb"}, "method": {"name": "r²SCAN+rVV10", "program": "dft", "known_error": "In our tests its isomer shifts missed 16 measured ones by 0.5 mm/s on average, and its quadrupole couplings missed 83 measured ones of various elements, three of them Sb's, by 10% in the median."}, "notes": ["The parameters are for atoms at rest. Velocities are for the γ ray of 37.13 keV. The coupling is eQVzz, for the ground level's tabulated quadrupole moment Q of −543 mb (Stone, IAEA, INDC(NDS)-0833, 2021). A site's number counts its element's sites in the structure's order.", "The isomer shift is against InSb, from the density at the nucleus by a straight line that is fitted to the measured shifts of 16 sites. In our tests that line put InSb itself at +0.47 mm/s, and not at zero. How well it ranks similar crystals hasn't been tested.", "Spin–orbit coupling is left out, which can move the gradients at and beside Sb. In our tests it moved some heavy elements' by next to nothing, and Bi's in Bi₂Se₃ by over half.", "The remaining notes are on the crystal's structure and ground state.", "Without spin–orbit coupling, a narrow gap in r²SCAN+rVV10 of a compound of Sb, Te, Hg or Tl can be too wide as well as too narrow."], "structure": {"cell": {"a": 11.62, "b": 14.452, "c": 6.883}, "sites": [["Ga", "4a", 0, 0.2196, 0], ["Sb", "4a", 0, 0.3778, 0.4653], ["Sb", "8b", 0.183, 0.1179, 0.3531], ["Se", "4a", 0, 0.0589, 0.1141], ["Se", "4a", 0, 0.2196, 0.6533], ["Se", "8b", 0.1601, 0.4689, 0.6633], ["Se", "8b", 0.171, 0.2765, 0.1615]], "relaxed_in": "r²SCAN+rVV10", "starting_structure": "a calculated one from the Alexandria database"}, "values": {"sites": {"Sb1": {"isomer_shift_mm_per_s": -6.18, "quadrupole_coupling_mm_per_s": 4.21, "Vzz_1e21_V_per_m2": -9.59, "asymmetry": 0.17, "Vzz_axis": "at 55° to its shortest bond (to Se)"}, "Sb2": {"isomer_shift_mm_per_s": -5.87, "quadrupole_coupling_mm_per_s": 7.59, "Vzz_1e21_V_per_m2": -17.3, "asymmetry": 0.78, "Vzz_axis": "at 38° to its shortest bond (to Se)"}}, "mean_isomer_shift_mm_per_s": -5.98}, "ground_state": {"method": "r²SCAN+rVV10", "program": "dft", "energy_above_hull_meV_per_atom": 91, "magnetic_order": "none"}, "notes_on_the_results": {"notes": ["By Löwdin's projections, Sb1's valence shell holds 1.87 s and 2.46 p electrons, of which the p orbital along the axis of Vzz holds 0.90 electrons, and the two across it 0.78 each on average; Sb2's valence shell holds 1.87 s and 2.47 p electrons, of which the p orbital along the axis of Vzz holds 0.92 electrons, and the two across it 0.78 each on average. These counts move charge from anions to cations, so they compare only between sites with like neighbours, and to about 0.03 electron. In our tests an imbalance of under 0.2 electron followed the gradient poorly. In a few test crystals an s electron was worth about −19 mm/s of shift, and a p electron +1."]}, "run_times": {"this_property": ["r²SCAN+rVV10 single point with electric field gradients (20 atoms, 64 k-points): 31 s on 16 vCPUs (Intel Xeon).", "r²SCAN+rVV10 single point (20 atoms, 64 k-points): 49 s on 16 vCPUs (Intel Xeon).", "Together these used 21 vCPU-minutes."]}}